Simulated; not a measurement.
{"formula": "Co2As", "space_group": "Fm-3m", "property": "orbital make-up of the electronic states", "method": {"name": "r²SCAN, with Löwdin's projections of the states", "program": "our DFT code", "known_error": "In our tests on 61 crystals, our DFT code and VASP agreed within 0.05 eV on a centre and 1 point on a share nine times in ten, but another choice of orbitals often changes a share by 10 to 60% of itself, and typically moves a centre by 0.1 eV, or by 0.3 for an early metal's d and 0.7 for a metal's p."}, "notes": ["Our DFT code projects the states on free atoms' orbitals, made orthogonal by Löwdin's method, and our own script averages over energy, so counts and shares are approximate.", "A shell's centre is the mean energy of the middle 80% of its filled states, over all its element's atoms, and its marks are the means around their 10% and 90% points. Its count includes its share of the bonds, so a formally empty shell has one too.", "Energies are from the Fermi level, and states are counted down to −12 eV, or −17 for As 4s and As 4p. A shell may have gaps between its marks, so its centre is a mean and needn't be a level. Weight in a distant band can pull a mark far out, and the centre too.", "Densities of states are of both spins, and are converged to about 5%, except beside narrow peaks and in dips. Those at the Fermi level are averaged over about 0.1 eV, so beside a steep edge they take in its tail.", "The rest of the states lies in shells that aren't named, such as most elements' outer s, or in no orbital, as between the atoms. Most metals' empty p shells aren't projected on, so their neighbours' counts and shares take in part of that weight.", "The remaining notes are on the crystal's structure and ground state.", "r²SCAN puts the magnetic metals Cr, Fe and Co too low in energy beside many of their compounds, so one that has been made can seem unstable, most of all where that element is among its competing phases."], "caution": "The crystal's structure or ground state is in some doubt; see the notes after the results.", "structure": {"cell": {"a": 5.328}, "sites": [["Co", "8c", 0.25, 0.25, 0.25], ["As", "4a", 0, 0, 0]], "relaxed_in": "r²SCAN", "starting_structure": "a calculated one from the Alexandria database"}, "values": {"filled_shells": {"Co 3d": {"electrons_per_atom": 8.0, "centre_eV": -1.54, "lower_mark_eV": -3.8, "upper_mark_eV": -0.5}, "As 4s": {"electrons_per_atom": 1.6, "centre_eV": -12.63, "lower_mark_eV": -13.5, "upper_mark_eV": -9.5}, "As 4p": {"electrons_per_atom": 3.7, "centre_eV": -5.09, "lower_mark_eV": -6.7, "upper_mark_eV": -3.5}}, "states_at_the_fermi_level_per_eV_per_atom": 0.51, "mean_states_per_eV_per_atom_in_ranges_from_the_fermi_level": {"−1.5 to 0 eV": 2.11, "−0.3 to 0 eV": 0.64, "0 to 0.3 eV": 0.44, "0 to 1.5 eV": 0.59}, "shares_at_the_fermi_level_percent": {"Co 3d": 84, "As 4p": 8, "As 4s": 2, "the rest": 6}, "states_at_the_fermi_level_per_eV_per_atom_of_its_element": {"Co 3d": 0.64, "As 4s": 0.023, "As 4p": 0.12}}, "ground_state": {"method": "r²SCAN", "program": "our DFT code", "energy_above_hull_meV_per_atom": 156, "magnetic_order": "none"}, "notes_on_the_results": {"notes": ["Within 1.5 eV of the Fermi level the density of states, per eV and atom and averaged over about 0.1 eV, is highest (3.35) at −1.10 eV. It stays above half of that from −1.43 to −0.38 eV. Within 1.5 eV of the Fermi level it is lowest (0.26) at +0.60 eV.", "The remaining notes are on the crystal's structure and ground state.", "Another structure of this formula, one built by analogy with a form of Co₂P, in space group Pnma, lies 28 meV per atom below the crystal.", "Another structure of this formula, a measured one (COD 1008517) in space group P-62m, lies 23 meV per atom below the crystal."]}, "run_times": {"this_property": ["Our DFT code, r²SCAN single point with density of states (3 atoms, 12×12×12 k-mesh, 21×21×21 k-mesh for the density of states): 9 s on 4 vCPUs (Intel Xeon)."]}}